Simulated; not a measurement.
{"formula": "LaIn3", "space_group": "Pm-3m", "property": "relaxed structure and ground state", "method": {"name": "MS2", "program": "VASP 6.6.1", "in_general": "The crystal is relaxed with density functional theory in VASP, a plane-wave PAW code, using MS2, a meta-GGA functional, with spin. DFT starts from a learned potential's guess (PET-MAD or PET-OMat) where that lies near the starting structure, and from the starting structure too where the guess goes far. A few collinear magnetic orders are tried wherever a moment survives, and the relaxation keeps the starting symmetry unless such an order lowers it. All this is at 0 K, for perfectly ordered crystals, without zero-point energy, spin–orbit coupling, a Hubbard U or long-range dispersion forces. VASP gives the energies, forces and stresses, and our own optimiser moves the atoms and the cell, with the stress corrected for the finite cutoff. In our tests, runs on one structure settled in states up to 0.17 eV per atom apart, and volumes were up to 8% too small."}, "values": {"volume_Å3_per_atom": 26.26, "density_g_per_cm3": 7.64, "formation_energy_eV_per_atom": -0.537, "band_gap_eV": 0.0, "magnetic_order": "none"}, "structure": {"cell": {"a": 4.718}, "sites": [["La", "1a", 0, 0, 0], ["In", "3c", 0, 0.5, 0.5]], "relaxed_in": "MS2", "starting_structure": "a calculated one from the Materials Project", "before_relaxation": {"space_group": "Pm-3m", "cell": {"a": 4.774}, "sites": [["La", "1a", 0, 0, 0], ["In", "3c", 0, 0.5, 0.5]]}}, "notes_on_the_results": {"notes": ["Relaxed LaIn₃: space group Pm-3m, 4 atoms in the primitive cell, 26.26 Å³ per atom, 7.64 g/cm³", "Neighbours: La has 12 In at 3.34 Å [cuboctahedron]. In has 4 La at 3.34 Å and 8 In at 3.34 Å [cuboctahedron].", "Formation energy: −0.537 eV per atom, from double hcp La (space group P6_3/mmc) and tetragonal In (space group I4/mmm).", "Magnetism: no moments survive from a start with parallel spins.", "Band gap (MS2): none, so it is a metal. The density of states at the Fermi level, averaged over about 0.1 eV, is 0.52 per eV per atom."]}, "run_times": {"this_calculation": ["VASP, MS2 single point (4 atoms, 54 k-points, spin-polarised, light settings): 61 s on 4 vCPUs (AMD EPYC).", "The learned potential PET-OMat, finite-difference Hessian to precondition DFT's relaxation, 2 runs (4 atoms): 6 to 11 s each on 4 vCPUs.", "VASP, MS2 relaxation (4 atoms, 256 k-points, 3 steps): 2.6 min on 4 vCPUs (AMD EPYC).", "VASP, MS2 relaxation (4 atoms, 11×11×11 k-mesh, 3 steps): 1.9 min on 16 vCPUs (AMD EPYC).", "VASP, MS2 single point with band energies (4 atoms, 500 k-points, bands at 72 k-points): 4.3 min on 4 vCPUs (AMD EPYC).", "Together these used 63 vCPU-minutes."]}}